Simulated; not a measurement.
{"formula": "Zr4AgIn5", "space_group": "P4/mmm", "property": "relaxed structure and formation energy", "method": {"name": "r²SCAN", "program": "dft", "known_error": "On alloys and other crystals with few anions or none in our tests, it missed measured formation enthalpies by 0.05 eV per atom and volumes by 1.5% on average. Its competing phases and elements may have used any of our builds. Put on one zero, their energies agreed within 0.13 meV per atom in nine of ten, but about one magnetic run in fifty ended in another state."}, "notes": ["A learned potential took the relaxation's first steps, and DFT finished it. No distortion of lower symmetry was looked for, except any that an order of spins or orbitals brings, so the crystal may be unstable against one.", "The hull is built from a list of measured and predicted phases of these elements, in the same method. Most of those were relaxed by a learned potential and then loosely by DFT, which in a few left the potential's cell as it was.", "In our tests the cohesive energies of 22 transition metals missed by 0.4 eV per atom on average, and a compound carries its elements' errors in proportion.", "The states at the Fermi level are averaged over about 0.1 eV.", "A label such as Zr1 counts that element's sites, in the structure's order.", "The formation energy is relative to ω-Zr (lower in r²SCAN than its usual form), fcc Ag and tetragonal In.", "Our list of phases has no other structure of this formula, so none was compared."], "structure": {"cell": {"a": 3.168, "c": 21.415}, "sites": [["Zr", "2g", 0, 0, 0.192], ["Zr", "2g", 0, 0, 0.3972], ["Ag", "1a", 0, 0, 0], ["In", "1d", 0.5, 0.5, 0.5], ["In", "2h", 0.5, 0.5, 0.0915], ["In", "2h", 0.5, 0.5, 0.295]], "relaxed_in": "r²SCAN", "before_relaxation": {"source": "a calculated one from the Alexandria database", "space_group": "P4/mmm", "cell": {"a": 3.192, "c": 21.403}, "sites": [["Zr", "2g", 0, 0, 0.1932], ["Zr", "2g", 0, 0, 0.3977], ["Ag", "1a", 0, 0, 0], ["In", "1d", 0.5, 0.5, 0.5], ["In", "2h", 0.5, 0.5, 0.0928], ["In", "2h", 0.5, 0.5, 0.2958]]}}, "values": {"formation_energy_eV_per_atom": -0.35, "energy_above_hull_meV_per_atom": 37, "cohesive_energy_eV_per_atom": 4.11, "band_gap_eV": 0.0, "states_at_fermi_level_per_eV_per_atom": 0.53, "unenhanced_sommerfeld_coefficient_mJ_per_K2_per_mol_of_atoms": 1.24, "density_g_per_cm3": 8.09, "volume_Å3_per_atom": 21.49, "magnetic_order": "none", "dimensions_of_bonding": 3, "is_polar": false, "nearest_neighbours_Å": {"Ag–In": 2.98, "Zr–In": 3.11}, "neighbours": {"Zr1": "8 In (4 at 3.11 and 4 at 3.14 Å) and 4 Zr at 3.17 Å [cuboctahedron]", "Zr2": "8 In (4 at 3.13 and 4 at 3.14 Å) and 4 Zr at 3.17 Å [cuboctahedron]", "Ag": "8 In at 2.98 Å and 4 Ag at 3.17 Å [cuboctahedron]", "In1": "8 Zr at 3.14 Å and 4 In at 3.17 Å [cuboctahedron]", "In2": "4 Ag at 2.98 Å, 4 Zr at 3.11 Å and 4 In at 3.17 Å [cuboctahedron]", "In3": "8 Zr (4 at 3.13 and 4 at 3.14 Å) and 4 In at 3.17 Å [cuboctahedron]"}, "lowest_mixture_of_other_formulas": [{"formula": "ZrIn", "space_group": "P4/mmm", "share_of_atoms": 0.6, "formation_energy_eV_per_atom": -0.434, "structure_is_from": "the Materials Project"}, {"formula": "ZrAgIn2", "space_group": "P4/mmm", "share_of_atoms": 0.4, "formation_energy_eV_per_atom": -0.317, "structure_is_from": "Alexandria"}], "energy_above_that_mixture_meV_per_atom": 37}, "notes_on_the_results": {"notes": ["No lower state came from starting with parallel or opposed spins."]}, "run_times": {"relaxation_and_ground_state": ["The learned potential PET-MAD, first guess at the structure, which DFT may not use (10 atoms): 14 s on 4 vCPUs (AMD EPYC).", "r²SCAN single point, 11 runs: from 10 s (10 atoms, 144 k-points, light settings) to 34 s (10 atoms, 144 k-points, spin-polarised, light settings) on 4 vCPUs (AMD EPYC), summing to 3.7 min.", "r²SCAN single point (20 atoms, 81 k-points, spin-polarised, light settings): 9 s on 16 vCPUs (AMD EPYC).", "r²SCAN relaxation, 2 runs (10 atoms): 9 s (196 k-points, 5 steps) and 12 s (484 k-points, 4 steps) on 16 vCPUs (AMD EPYC).", "r²SCAN single point with band energies (10 atoms, 200 k-points, bands at 126 k-points): 10 s on 16 vCPUs (AMD EPYC).", "Together these used 26 vCPU-minutes."]}}